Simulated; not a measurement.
{"formula": "BaCoO3", "space_group": "P6_3/mmc", "property": "magnetic ordering temperature, exchange couplings and magnons", "method": {"name": "r²SCAN+U (U = 2.3 eV on Co) fit to collinear orders' energies, with a classical Monte Carlo", "program": "The DFT code and UppASD 6.0.2", "known_error": "On oxides and fluorides with a U it was mostly too low, and came within a quarter of the measured ordering temperature for 7 of 9 in our first test but only 1 of 11 in a second, where it gave 0.1 to 2 times the measured one, and it was far too high for a ferromagnetic iodide."}, "notes": ["These values belong to the calculated collinear order, which may well not be the real one, and another order would have others.", "The couplings are from the energies of collinear orders, with the relaxed crystal held. 12 runs were made, in cells of up to 20 atoms. The k-meshes have 32 to 72 points.", "The Curie–Weiss temperature is much rougher than an ordering temperature, and can have the wrong sign where couplings compete.", "A coupling's neighbours are the number of such pairs that an atom of its first site has, on average.", "With the same couplings, quantum spins S would have mean-field and Curie–Weiss temperatures (S + 1)/S times as large as these classical ones.", "With a U the couplings and magnons may still be too strong. Classical spins order too low, which can hide that in the temperature.", "The remaining notes are on the crystal's structure and ground state.", "In our tests on oxides, the gap in r²SCAN with a U missed measured ones by 0.5 eV on average, and was about as often too wide as too narrow.", "r²SCAN+U can choose the wrong magnetic order, or give one to a crystal that really has none."], "caution": "Some of these results are doubtful; see the notes after them.", "values": {"curie_temperature_K": null, "mean_field_temperature_K": 146, "curie_weiss_temperature_K": 146, "model_keeps_the_order": true, "magnon_bandwidth_meV": 134, "mean_spins_with_what_they_induce_μB": {"Co": 1.0}, "chief_couplings": [{"pair": "Co–Co", "distance_Å": 2.38, "neighbours": 2, "J_meV": 16.8}, {"pair": "Co–Co", "distance_Å": 4.76, "neighbours": 2, "J_meV": 2.2}]}, "structure": {"cell": {"a": 5.668, "c": 4.76}, "sites": [["Ba", "2c", "1/3", "2/3", 0.25], ["Co", "2a", 0, 0, 0], ["O", "6h", 0.8523, 0.7046, 0.25]], "relaxed_in": "r²SCAN+U (U = 2.3 eV on Co)", "starting_structure": "a calculated one from the Materials Project"}, "measured": ["The measured magnetic order is antiferromagnetic, with ferromagnetic chains, k = (1/3, 1/3, 0), by neutron diffraction, on a powder (quoted by Chin et al., arXiv:1905.09549, 2019).", "A real order can be non-collinear, or repeat over a longer distance than any of the few arrangements that are calculated."], "ground_state": {"method": "r²SCAN+U", "program": "dft", "energy_above_hull_meV_per_atom": 0, "magnetic_order": "ferromagnetic", "kind_of_order_is_decided_in_this_method": false}, "notes_on_the_results": {"notes": ["They are fitted to E = −Σ J e·e over pairs of unit vectors, so a positive J favours parallel spins. There are 5 couplings, out to 7.4 Å, which take in those of longer bonds. Of the couplings, 3 are too small to tell from none, and taken as none. The fit has no separate term for one bond within that reach. The fit misses the energies by 0.51 meV per spin, where those energies span 34 meV per spin. So large a misfit could hide weak couplings that matter, so the results are rough.", "All of one atom's couplings add up to: Co +37.9 meV.", "In the model this order is stable against every small turn, so no spiral, canting or other order lies lower.", "In a classical Monte Carlo (UppASD) it orders at 4.8 K, against 146 K in mean field. Its couplings of over a twentieth of the strongest join the spins only into chains. The Monte Carlo's figure then rests on what little holds the order together, and on the shape of the sample that was simulated, so it isn't given as a value. Whether and where the real crystal orders would also depend on quantum fluctuations and on the anisotropy, which is left out.", "The magnons are from linear spin-wave theory without anisotropy, and some spins twist almost freely, at least in one direction, so no stiffness is given for the long waves.", "The remaining notes are on the crystal's structure and ground state.", "The magnetic order is undecided, since the lowest states are too close to rank with confidence.", "The gap depends on the order: in r²SCAN+U and on the same k-points, another state, with opposed spins and no net moment, has a gap that is 0.05 eV wider."]}, "run_times": {"this_property": ["r²SCAN+U single point, 11 runs (spin-polarised): from 11 s (10 atoms, 72 k-points) to 51 s (20 atoms, 32 k-points) on 4 vCPUs, summing to 5.8 min.", "r²SCAN+U single point (20 atoms, 32 k-points, spin-polarised): 33 s on 16 vCPUs (AMD EPYC).", "UppASD, classical Heisenberg Monte Carlo temperature scan with the model's ground state and spin waves (2 spins and 4 couplings per cell, supercells of some thousands of spins): 19 s on 16 vCPUs (AMD EPYC).", "Together these used 37 vCPU-minutes."]}}